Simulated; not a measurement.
{"step": "BOC(CH3)(CHC(CH3)(O))* → acac* + B*", "abbreviations": {"acac": "acetylacetonate, C5H7O2"}, "face": "Rh(211)", "about": "Part of a network of reactions for the thermal atomic layer deposition of Rh on itself. The slab was cut from the crystal at rev-vdW-DF2's lattice (a = 3.811 Å), and is 8.4 Å thick, with its lowest 50% of atoms held. It has (111) terraces three atoms wide, between (100) steps. In rev-vdW-DF2's tests of this slab with Cl, CO and an adatom, a finer k-mesh than the energies' moved an energy of adsorption by up to 0.02 eV (1.3%), a wider cell (where the site was the same) by 0.006 eV (0.4%), and more held layers by 0.03 eV (1.7%), where the percentages are of those energies' mean size. The clean slab has no moment in rev-vdW-DF2, but r²SCAN+rVV10 has a magnetic state that is 2 meV an atom lower, which isn't used.", "method": "Plane-wave PAW DFT in our DFT code. rev-vdW-DF2 made the structures and vibrations, from starts that learned potentials proposed, and r²SCAN+rVV10, optB88-vdW and RPBE are single points on those structures. optB88-vdW is close kin to rev-vdW-DF2, so their agreement shows little, and RPBE has no dispersion, so it binds large fragments too weakly. A star marks what is adsorbed. Each fragment is alone in its cell on a clean face, where a film that grows is crowded and rough. Energies are electronic, with no zero-point energy unless they say so. The slab is Rh72, with its lowest 36 atoms held, in a cell of 1.07 nm² by 27.5 Å, with a dipole correction. Its k-mesh is 2×2 shifted for structures and 3×3 for energies, which are extrapolated from a Gaussian smearing of 0.2 eV. Each energy had a search for lower electronic states. rev-vdW-DF2's also tested for a magnet, and the other methods have spin only where it found one. Wavenumbers are with the slab held still, so by the reduced mass the stretch of a bond to one of its atoms is too low, by up to about half where that atom is much the lighter. Reactants and products are each at their lowest found, and apart, from runs that aren't among those timed here. Atoms count as bonded within 1.22 times the sum of their covalent radii plus 0.1 Å, and hollows of different stacking aren't told apart.", "search": "The learned potential PET-MAD began 18 scans and 40 guesses with the bonds half made, and refined the lowest, which it also tried at 24 other places. Another learned potential climbed from 32 copies of the lowest tops. DFT tried 3 of the lowest paths, and a lower one may exist. Moves between sites and conformers are taken to be faster than the step. One calculator jumped between all these structures, which is the likely cause of any warning on its trajectory's energy.", "known_errors": ["Against 15 barriers of small molecules on Ru, Rh, Ir and NiAl, derived from measurements (three are those of functionals that match molecular beams, one of them RPBE), the mean absolute error was 0.41 eV (46% of the mean size) in rev-vdW-DF2, 0.50 (55%) in r²SCAN+rVV10, 0.35 (39%) in optB88-vdW and 0.16 (18%) in RPBE. On average rev-vdW-DF2 put the 7 from the gas 0.56 eV (77%) too low, the 5 splittings on the surface 0.29 eV (31%) too low and the 3 recombinations 0.28 eV (22%) too high. In rev-vdW-DF2, 29 differences between them of over 0.2 eV (0.87 on average) were 58% off, and 86% had the right sign. So rev-vdW-DF2 missed our pass mark (0.2 eV and 25%, with differences under 50% off and 85% right in sign). RPBE met it. Trends between faces are barely tested. No measured case had a halogen, a precursor or a large ligand, or was on Mo or a silicide.", "A random 162 steps were searched again on PET-MAD alone, about three times as hard and from another seed. In rev-vdW-DF2 its top was over 0.1 eV lower (about 14% of a typical barrier) in 24, and that much higher in 11. Only 10 of the lower ones were converged saddles that lead to the products, and those were at most 0.5 eV lower.", "As a test of the program alone, VASP made r²SCAN+rVV10 single points on the same structures for 1099 steps of smaller fragments without spin. Its barriers differed from our DFT code's by a mean 0.004 eV (0.6% of their mean size), and by at most 0.03."], "outcome": "The top is a saddle that was converged on DFT's forces, with a negative curvature along its mode. DFT relaxations from its two sides gave the structures before and after it. Those could stop at 0.05 eV/Å, so either may be a shelf and no true minimum.", "top_above_the_reactants_eV": {"rev-vdW-DF2": 1.21, "r²SCAN+rVV10": 1.3, "optB88-vdW": 1.23, "RPBE": 0.8, "range": "0.50 eV, 44% of their mean size (0.09 eV without RPBE)"}, "reaction_energy_eV": {"rev-vdW-DF2": 0.46, "r²SCAN+rVV10": 0.37, "optB88-vdW": 0.45, "RPBE": 0.03, "range": "0.43 eV, 131% of their mean size (0.09 eV without RPBE)", "signs": "too near zero to tell"}, "rates": {"about": "By transition-state theory, at kT/h over the highest in free energy of the top and the two sides, with no tunnelling, diffusion or count of equivalent paths. Where two fragments meet, a constant is per site, and is to be multiplied by both coverages. The adsorbate's atoms vibrate harmonically on a rigid slab, with imaginary modes and those under 50 cm⁻¹ raised to that, which understates the entropy of what is loosely bound.", "°C": [200, 300, 400], "forward": {"rev-vdW-DF2_zero_point_change_to_the_top_eV": -0.03, "rev-vdW-DF2_prefactor_over_the_top_at_300_°C_per_s": "1.5e+13", "log10_rate_constant_per_s": {"rev-vdW-DF2": [0.6, 2.8, 4.4], "r²SCAN+rVV10": [-0.4, 2.0, 3.7], "optB88-vdW": [0.3, 2.6, 4.2], "RPBE": [4.9, 6.4, 7.5], "range": [5.3, 4.4, 3.8], "range_without_RPBE": [1.0, 0.8, 0.7]}}, "backward": {"rev-vdW-DF2_zero_point_change_to_the_top_eV": -0.01, "rev-vdW-DF2_prefactor_over_the_top_at_300_°C_per_s": "1.0e+12", "log10_rate_constant_per_s": {"rev-vdW-DF2": [4.2, 5.6, 6.5], "r²SCAN+rVV10": [2.3, 4.0, 5.2], "optB88-vdW": [3.9, 5.3, 6.3], "RPBE": [4.1, 5.4, 6.4], "range": [1.9, 1.6, 1.3], "range_without_RPBE": [1.9, 1.6, 1.3]}}}, "in_rev-vdW-DF2": {"apart": {"BOC(CH3)(CHC(CH3)(O))*": "B to 4 Rh; C to 1 Rh (×3); O to 2 Rh", "B*": "B to 5 Rh", "acac*": "O to 1 Rh (×2); C to 1 Rh (×2)"}, "along_the_path": {"before": {"eV_against_the_top_on_the_structures_mesh": -0.86, "parting_B1–O2_Å": 1.37, "bonded": "B to 3 Rh; C to 1 Rh (×3); O to 1 Rh"}, "top": {"eV_against_the_top_on_the_structures_mesh": 0.0, "parting_B1–O2_Å": 2.04, "bonded": "B to 5 Rh; O to 1 Rh (×2); C to 1 Rh (×3)"}, "after": {"eV_against_the_top_on_the_structures_mesh": -0.63, "parting_B1–O2_Å": 3.34, "bonded": "B to 5 Rh; O to 1 Rh (×2); C to 1 Rh (×2)"}}, "at_the_top": {"bonds_to_the_slab_Å": {"B1–Rh(s)": [2.04, 2.08, 2.08, 2.08, 2.63], "O2–Rh(s)": [2.18], "C3–Rh(s)": [2.33], "C8–Rh(s)": [2.13], "C10–Rh(s)": [2.23], "O15–Rh(s)": [2.03]}, "own_bonds_Å": {"O2–C3": 1.32, "C3–C4": 1.5, "C3–C8": 1.47, "C8–C10": 1.46, "C10–C11": 1.51, "C10–O15": 1.33}, "bader_charge_e": -0.24, "bader_charges_e": {"B1": 0.39, "O2": -1.02, "C3": 0.61, "C4": 0.03, "C8": -0.1, "C10": 0.6, "C11": 0.02, "O15": -1.01}, "work_function_eV": {"clean": 5.15, "with_it": 4.62}, "d_band_centre_of_the_bonded_atoms_when_clean_eV": -1.8, "largest_move_of_a_slab_atom_Å": 0.21, "wavenumbers_cm-1": "206i 65 99 107 142 185 189 199 260 277 310 323 376 405 474 499 521 544 560 588 783 856 874 958 981 985 993 1126 1208 1242 1284 1337 1346 1354 1415 1415 1417 1421 2920 2921 2972 2998 3040 3049 3064", "structure_Å": "B1 0.00 0.00 -0.06; O2 -0.72 0.33 1.82; C3 -1.10 -0.85 2.28; C4 -2.21 -0.86 3.30; H5 -2.91 -0.04 3.13; H6 -1.77 -0.74 4.31; H7 -2.75 -1.82 3.28; C8 -0.26 -2.04 2.14; H9 -0.71 -2.98 2.47; C10 1.19 -2.02 2.02; C11 2.05 -0.83 2.37; H12 1.51 0.12 2.35; H13 2.91 -0.78 1.69; H14 2.44 -1.01 3.39; O15 1.85 -3.18 2.01; Rh(s) -0.92 -1.19 -2.22; Rh(s) -0.57 1.45 -1.38; Rh(s) 1.59 -0.30 -1.37; Rh(s) 0.14 -2.07 0.05; Rh(s) -2.03 -0.34 0.20; Rh(s) 2.16 -3.77 0.10"}}, "run_times": ["a search for a fragment's poses with the learned potential PET-MAD (87 atoms): 850 s on 16 vCPUs (AMD EPYC).", "a search for a step's saddles with the learned potential PET-MAD (87 atoms): 1,317 s on 16 vCPUs (AMD EPYC).", "rev-vdW-DF2 search for a saddle and its ends in our DFT code, with the learned potential PET-MAD choosing the steps (87 atoms): 1,248 s on 16 vCPUs (AMD EPYC).", "rev-vdW-DF2 relaxation of a slab in our DFT code (72 atoms): 34 s on 16 vCPUs (AMD EPYC).", "rev-vdW-DF2 single point on a slab in our DFT code, with a search for lower electronic states, 3 runs (72 to 87 atoms): 21 to 355 s each on 16 vCPUs (AMD EPYC).", "r²SCAN+rVV10 single point on a slab in our DFT code, with a search for lower electronic states, 2 runs (72 to 87 atoms): 139 to 278 s each on 16 vCPUs (AMD EPYC).", "optB88-vdW single point on a slab in our DFT code, with a search for lower electronic states, 2 runs (72 to 87 atoms): 38 to 82 s each on 16 vCPUs (AMD EPYC).", "RPBE single point on a slab in our DFT code, with a search for lower electronic states, 2 runs (72 to 87 atoms): 29 to 131 s each on 16 vCPUs (AMD EPYC).", "searches for saddles and their ends with a learned potential, and not DFT (87 atoms): 23 s on one shared H100.", "rev-vdW-DF2 force constants of an adsorbate by finite differences in our DFT code, 3 runs (87 atoms): 1,073 to 1,722 s each on 16 vCPUs (Intel Xeon)."]}